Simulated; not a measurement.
{"formula": "K4Cu4OCl10", "space_group": "C2/c", "property": "magnetic ground state among collinear orders", "method": {"name": "r²SCAN", "program": "dft", "known_error": "On insulators without a U in our tests, it told rightly whether a magnet has a net moment or is an antiferromagnet in 124 of 135, missed measured ordered moments by 0.4 μB on average, and gave an order to 9 of 22 that really have none. Its competing phases and elements may have used any of our builds. Put on one zero, their energies agreed within 0.13 meV per atom in nine of ten, but about one magnetic run in fifty ended in another state."}, "notes": ["The moments are spins alone, and a site's is that within a sphere whose radius is about 0.4 of its atom's shortest bond.", "A label such as Cu1 counts that element's sites, in the structure's order."], "caution": "Some of these results are doubtful; see the notes after them.", "values": {"magnetic_order": "antiferromagnetic", "kind_of_order_is_decided_in_this_method": true, "net_moment_μB_per_formula_unit": 0.0, "site_moments_μB": {"Cu1": [0.58, -0.58], "Cu2": [0.59, -0.59], "Cl4": [0.06, -0.06], "Cl5": [0.08, -0.08], "Cl6": [0.06, -0.06]}, "list_of_orders": [{"order": "the ground state's order (spins opposed in all of the Cu1–Cu1 pairs at 3.10 Å, none of the Cu1–Cu2 pairs at 3.12 Å, all at 3.15 Å, all of the Cu2–Cu2 pairs at 5.60 Å and all at 5.70 Å)", "energy_meV_per_magnetic_atom": -15.4}, {"order": "spins opposed in all of the Cu1–Cu1 pairs at 3.10 Å, none of the Cu1–Cu2 pairs at 3.12 Å, all at 3.15 Å, none of the Cu2–Cu2 pairs at 5.60 Å and none at 5.70 Å", "energy_meV_per_magnetic_atom": -15.2}, {"order": "spins opposed in half of the Cu1–Cu1 pairs at 3.10 Å, half of the Cu1–Cu2 pairs at 3.12 Å, all at 3.15 Å, half of the Cu2–Cu2 pairs at 5.60 Å and half at 5.70 Å", "energy_meV_per_magnetic_atom": -14.7}, {"order": "parallel spins", "energy_meV_per_magnetic_atom": 0}]}, "structure": {"cell": {"a": 14.677, "b": 14.939, "c": 8.897, "beta": 104.24}, "sites": [["K", "8f", 0.1276, 0.0758, 0.1305], ["K", "8f", 0.1567, 0.3741, 0.3772], ["Cu", "8f", 0.0627, 0.2079, 0.6313], ["Cu", "8f", 0.0941, 0.3564, 0.884], ["O", "4e", 0, 0.7175, 0.25], ["Cl", "4e", 0, 0.5225, 0.25], ["Cl", "4e", 0, 0.9146, 0.25], ["Cl", "8f", 0.0502, 0.2758, 0.0839], ["Cl", "8f", 0.1227, 0.1168, 0.4793], ["Cl", "8f", 0.1962, 0.2952, 0.7267], ["Cl", "8f", 0.2063, 0.4381, 0.0426]], "relaxed_in": "r²SCAN", "starting_structure": "a measured one from the Crystallography Open Database"}, "ground_state": {"method": "r²SCAN", "program": "dft", "energy_above_hull_meV_per_atom": 0}, "notes_on_the_results": {"notes": ["By their coarse meshes of k-points, the list's energies can be several meV off.", "Spins are opposed in all of the Cu1–Cu1 pairs at 3.12 Å and in all of the Cu2–Cu2 pairs at 3.17 Å. The spins form alternating (100) layers, 2.2 to 4.9 Å apart.", "This is the lowest state found from 53 collinear starts. The list's distances and energies, per Cu, are from rougher runs with fewer k-points, on the structure relaxed from parallel spins. With the two compared states relaxed and with the full k-points, this state lies 17.5 meV per Cu below parallel spins. The list leaves out further states, from −14.5 up.", "Without a U, the gap in r²SCAN of a compound with moments on an open d shell can be several times too narrow."]}}